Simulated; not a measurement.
{"formula": "Zn8Se7S", "space_group": "F-43m", "property": "point defect", "of": {"defect": "F on S's site"}, "method": {"name": "DD-RSH-CAM supercell at one k-point, with the atoms relaxed from where r²SCAN left them after a search in PBEsol, and corrected for its size, with r²SCAN's changes of energy in a larger supercell of 128 atoms", "program": "VASP 6.6.1, with our DFT code for the band gap and the permittivities, and pydefect 0.10.1 for the correction", "known_error": "Seventeen donors' levels were 0.19 eV from measured ones on average, but the six deeper than 0.1 eV were 0.4 off and the worst 1.7; those tests had no larger supercell and no relaxation in the hybrid."}, "notes": ["Charges from +1 to −1 were calculated, in a supercell of 64 atoms whose images lie 11.3 Å apart. There, at one mean-value k-point, away from Γ, VASP relaxed ten defect structures with PBEsol, and then, with r²SCAN, the best at each charge that the defect held. A relaxation stops, often at its first step in the second functional, once it is predicted to gain under 4 meV more in the first or 8 meV in the second, and that gain is counted. One that runs out of steps may have up to 50 meV left. The size correction (after Kumagai and Oba) uses a static permittivity of 9.4.", "Only the nearest neighbours are listed, so longer bonds may be left out.", "The remaining notes are on the crystal's structure and ground state.", "The gap in r²SCAN is typically 20 to 30% too narrow, by our tests."], "structure": {"cell": {"a": 11.264}, "sites": [["Zn", "16e", 0.1252, 0.1252, 0.1252], ["Zn", "16e", 0.6216, 0.6216, 0.6216], ["Se", "4a", 0, 0, 0], ["Se", "24g", 0.5006, 0.25, 0.25], ["S", "4b", 0.5, 0.5, 0.5]], "relaxed_in": "r²SCAN", "starting_structure": "an ordered model of a disordered alloy, made by putting other elements into a structure from the Materials Project or the Crystallography Open Database and relaxing it with the learned potential PET-OMat"}, "values": {"host_band_gap_eV": 3.11, "stable_charges": [1, -1], "transition_levels": [{"charges": "+1/-1", "above_valence_band_eV": 2.49, "below_conduction_band_eV": 0.62}]}, "ground_state": {"method": "r²SCAN", "program": "our DFT code", "energy_above_hull_meV_per_atom": 5, "magnetic_order": "none"}, "notes_on_the_results": {"notes": ["VASP then relaxed the perfect cell and three of the defect's structures in DD-RSH-CAM, on the same lattice. The perfect cell's atoms moved by up to 0.01 Å, which gained 0.00 eV, and the defect's structures were given the same moves beforehand. The valence-band top is the perfect cell's highest level, moved by r²SCAN's step from its k-point to the true top. The gap of 3.11 eV is DD-RSH-CAM's by our DFT code on r²SCAN's structure, plus the 0.01 eV by which relaxing widened it at the cell's k-point. DD-RSH-CAM's share of exact exchange falls from 100% at short range to 16% at long range, which is the inverse of the crystal's electronic permittivity, and is half way between at 0.4 Å.", "With r²SCAN, VASP also relaxed the states that are stable or nearly so in a larger supercell, of 128 atoms whose images lie 15.9 Å apart, and corrected them likewise. That changed their energies by +0.04 eV at +1, +0.04 eV at 0 and +0.05 eV at −1. DD-RSH-CAM wasn't run in that cell, and its energies at those charges are given the same changes.", "As the Fermi level rises through the gap, the defect's charge goes from +1 to −1. (+1/−1) lies 2.49 eV above the valence-band top and 0.62 eV below the conduction-band bottom. It takes more than one electron at once (negative U), and there the charge 0 lies 0.38 eV higher.", "Counting from the valence-band top, the study from r²SCAN's energies, in HSE06's gap of 2.5 eV, has (+1/−1) at 2.00 eV. That puts (+1/−1) 0.47 eV below HSE06's conduction-band bottom.", "At a charge of +1, it has 2 Zn at 2.00 Å, where S had 4 Zn at 2.38 Å (of which 2 Zn are now 3.34 Å away), and lies 0.6 Å off the site. At a charge of −1, it has 2 Zn at 1.97 Å, where S had 4 Zn at 2.38 Å (of which 2 Zn are now 2.87 Å away), and lies 1.2 Å off the site.", "The defect's own relaxation in DD-RSH-CAM gained 0.04 eV at +1, 0.04 eV at 0 and 0.04 eV at −1.", "The following capture's numbers are only for information, and aren't settled, since one of its two states isn't counted as stable. At a charge of −1 the defect can capture a hole from the valence-band top, which frees 2.11 eV. The atoms then move, by 7.1 amu^½ Å in mass-weighted distance, and give 0.81 eV to phonons, so the emission peaks at 1.29 eV. Of that relaxation, 0.08 eV is the correction for the cell's size, mostly for the ions' polarisation beyond it. The motion and its forces are only those within the cell. By the forces that set off that motion, the phonons' mean energy is 22 meV, and so the Huang–Rhys factor is 37. That makes the band 0.32 eV wide at half its height in the cold, and 0.50 eV at 300 K. The two states' parabolas cross 0.51 eV up, which is the classical barrier to capture without light. Any error in DD-RSH-CAM's gap passes into these energies. This capture is at the level (0/−1), 2.11 eV above the valence-band top and 1.00 eV below the conduction-band bottom. That isn't among the levels above, since the state at a charge of 0 misses being stable by 0.38 eV where it comes nearest. In that state, with one unpaired electron and 45% of the atoms' spin on two Zn, it has 2 Zn at 2.00 Å, where S had 4 Zn at 2.38 Å (of which 2 Zn are now 2.83 Å away), and lies 0.8 Å off the site."]}, "run_times": {"this_property": ["Our DFT code, r²SCAN DFPT permittivity and Born charges with their ground state (16 atoms, 4×4×4 k-mesh, further k-points of its own for the field's response): 32 s on 16 vCPUs (AMD EPYC).", "Our DFT code, RPA@r²SCAN dielectric matrix at one q-point with its ground state (16 atoms, 1 k-point, 1,490 empty bands, 150 eV screening cutoff): 21 s on 16 vCPUs (AMD EPYC).", "Our DFT code, DD-RSH-CAM single point (16 atoms, 3×3×3 k-mesh): 41 s on 16 vCPUs (AMD EPYC).", "Our DFT code, DD-RSH-CAM's screened stand-in single point with band energies (16 atoms, 3×3×3 k-mesh, bands at 1 k-point): 57 s on 16 vCPUs (AMD EPYC).", "Our DFT code, r²SCAN single point (16 atoms, 3×3×3 k-mesh): 11 s on 4 vCPUs (AMD EPYC).", "Our DFT code, HSE06 single point with band energies (16 atoms, 3×3×3 k-mesh, bands at 1 k-point): 40 s on 16 vCPUs (AMD EPYC).", "Our DFT code, r²SCAN single point with band energies (16 atoms, 4×4×4 k-mesh, bands at 4 k-points): 17 s on 4 vCPUs (AMD EPYC).", "Our DFT code, r²SCAN DFPT Γ-point phonons, permittivity and Born charges with their ground state (16 atoms, 4×4×4 k-mesh, further k-points of its own for the field's response): 63 s on 16 vCPUs (AMD EPYC).", "pydefect, finite-size charge corrections, 14 runs: 2 to 4 s each on 4 vCPUs (AMD EPYC), summing to 32 s.", "Its runs, timed or not, include those on the perfect crystal, and the semilocal search for the defect's structures."]}}